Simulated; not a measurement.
{"formula": "Zr2Fe3Cu", "space_group": "P6_3/mmc", "property": "altermagnetism and spin splitting", "method": {"name": "r²SCAN", "program": "dft", "known_error": "Its classing of a given order agreed with a second analysis for all 137 antiferromagnets in our tests, so it is as sure as the calculated order and structure."}, "notes": ["The remaining notes are on the crystal's structure and ground state.", "r²SCAN puts the magnetic metals Cr, Fe and Co too low in energy beside many of their compounds, so one that has been made can seem unstable, most of all where that element is among its competing phases.", "r²SCAN can give a metal moments that are too large, or that the real one lacks, and can choose the wrong order."], "structure": {"cell": {"a": 4.972, "c": 8.275}, "sites": [["Zr", "4f", "1/3", "2/3", 0.0637], ["Fe", "6h", 0.8308, 0.6616, 0.25], ["Cu", "2a", 0, 0, 0]], "relaxed_in": "r²SCAN", "starting_structure": "a calculated one from the Alexandria database"}, "values": {"is_altermagnet": false, "largest_spin_moment_within_a_sphere_μB": 2.45, "best_other_order_less_best_altermagnet_meV_per_magnetic_atom": -298}, "ground_state": {"method": "r²SCAN", "program": "dft", "energy_above_hull_meV_per_atom": 64, "magnetic_order": "antiferromagnetic"}, "notes_on_the_results": {"notes": ["In the calculated order, spins are parallel out to 4.31 Å, and opposed in all of the Fe–Fe pairs at 4.39 Å and in none at 4.97 Å. The real crystal's pattern can be another.", "It isn't an altermagnet, since an inversion takes one spin's atoms to the other's, which makes the two spins' bands the same at every k-point. Of the orders that were searched, the best altermagnet lies 298 meV per Fe higher. That compares the best order of each sort on the structure and k-points of the search's rougher runs, and so leaves out what each gains by relaxing."]}}